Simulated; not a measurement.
{"formula": "Li2EuSiO4", "space_group": "P3_121", "property": "band gap and magnetic moments under pressure", "method": {"name": "r²SCAN, from cells of slightly less and more volume with the shape and atoms relaxed, at 0 K", "program": "dft", "known_error": "In our tests of r²SCAN on nine mostly stiff crystals without moments, the gap's dE/d ln V was on average 1.0 eV from the measured one and its dE/dP 7 meV per GPa, though a soft crystal's error per GPa can be many times that, and those tests say nothing of a magnet's slopes."}, "notes": ["The remaining notes are on the crystal's structure and ground state.", "r²SCAN can make the volume of a compound of divalent Eu 5% too small.", "r²SCAN puts europium's filled 4f states too high, so the real gap may be much wider than r²SCAN's.", "r²SCAN can choose the wrong magnetic order, or give one to a crystal that really has none."], "structure": {"cell": {"a": 5.005, "c": 12.415}, "sites": [["Li", "6c", 0.0721, 0.4071, 0.4208], ["Eu", "3a", 0.4186, 0, "1/3"], ["Si", "3b", 0.2786, 0, "5/6"], ["O", "6c", 0.035, 0.4869, 0.0601], ["O", "6c", 0.0674, 0.7596, 0.4965]], "relaxed_in": "r²SCAN", "starting_structure": "a calculated one from the Materials Project"}, "values": {"gap_slope_with_pressure_meV_per_GPa": -10.5, "gap_slope_with_log_volume_eV": 1.03, "least_direct_gap_slope_with_log_volume_eV": 1.03, "log_moment_slope_with_log_volume": 0.01, "hydrostatic_bulk_modulus_GPa": 97.4}, "ground_state": {"method": "r²SCAN", "program": "dft", "energy_above_hull_meV_per_atom": 0, "band_gap_eV": 0.28, "magnetic_order": "ferromagnetic"}, "notes_on_the_results": {"notes": ["With 1% less and more volume (steps of 0.01 in ln V), and the shape and atoms relaxed, in the same magnetic order, the pressure changes by +1.00 and −0.95 GPa, which is a bulk modulus of 97.4 GPa. Each 1% of volume changes a by 0.36% and c by 0.28%.", "The r²SCAN gap changes by −10 meV when squeezed and by +10 meV when stretched, so dE/d ln V is 1.03 eV and dE/dP is −10.5 meV per GPa.", "The gap stays direct, so the least direct gap has nearly the same slope.", "The integral of the spin density's size, which is 0.89 μB per atom, changes by −0.01% when squeezed and by +0.01% when stretched, so d ln m/d ln V is 0.01. The net moment doesn't change."]}, "run_times": {"this_property": ["r²SCAN relaxation in a fixed cell, 5 runs (24 atoms, 144 k-points, spin-polarised): from 21 s (1 step) to 47 s (4 steps) on 16 vCPUs (AMD EPYC), summing to 3.0 min.", "r²SCAN single point with band energies, 3 runs (24 atoms, 144 k-points, spin-polarised): from 34 s (bands at 77 k-points) to 43 s (bands at 99 k-points) on 16 vCPUs (AMD EPYC), summing to 1.9 min.", "Together these used 78 vCPU-minutes."]}}